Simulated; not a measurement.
{"formula": "SrCuScSe3", "space_group": "P2_1/m", "property": "dielectric response", "method": {"name": "r²SCAN perturbation theory, at 0 K", "program": "dft", "known_error": "In our tests against measurements, in r²SCAN, electronic permittivities over 5, in transition metals' compounds, were typically 16% too high (12 crystals), and static ones under 20 in those compounds were 13% off (10, mostly measured at room temperature)."}, "notes": ["In our tests on crystals that have gaps under 1.5 eV and no Pb or Bi, the electronic permittivity was up to 40% off.", "Our six compounds of Cu had electronic permittivities 15 to 38% too high.", "The indices and the reflectance, at normal incidence, hold well below the gap and above the vibrations, and the polarisability is by Clausius and Mossotti's relation. A single permittivity is a mean over directions, and the single index and the reflectance follow from the mean electronic permittivity. The principal indices are listed lowest first, and the birefringence is their spread.", "Tensors have x along a and y in the plane of a and b, and a Born tensor is that of the atom at its site's listed position, with a row for each direction of the field. An element's sites are numbered in the structure's order.", "The listed frequencies are harmonic, at Γ and transverse, with each degenerate set given once. Stability away from Γ wasn't calculated.", "The remaining notes are on the crystal's structure and ground state.", "r²SCAN puts Cu's and Ag's filled d levels too high, so such a compound's gap is typically 0.6 to 1.1 eV too narrow, and can close."], "caution": "Some of these results are doubtful; see the notes after them.", "structure": {"cell": {"a": 8.25, "b": 3.975, "c": 8.936, "beta": 105.5}, "sites": [["Sr", "2e", 0.1986, 0.25, 0.2465], ["Cu", "2e", 0.0796, 0.25, 0.5853], ["Sc", "2e", 0.676, 0.25, 0.1618], ["Se", "2e", 0.1067, 0.25, 0.8649], ["Se", "2e", 0.5533, 0.25, 0.8432], ["Se", "2e", 0.7656, 0.25, 0.4726]], "relaxed_in": "r²SCAN", "starting_structure": "a calculated one from the Open Quantum Materials Database"}, "values": {"static_permittivity": 15.9, "electronic_permittivity": 7.28, "ionic_permittivity": 8.58, "refractive_index": 2.7, "principal_refractive_indices": [2.469, 2.771, 2.838], "birefringence": 0.369, "reflectance_below_the_gap": 0.211, "electronic_polarisability_Å3_per_formula_unit": 22.8, "static_permittivity_tensor": [[14.1, 0, 2.7], [0, 17.1, 0], [2.7, 0, 16.3]], "electronic_permittivity_tensor": [[6.64, 0, 0.88], [0, 7.68, 0], [0.88, 0, 7.51]], "born_charges_e": [{"site": "Sr", "mean": 2.82, "tensor": [[3.08, 0, -0.64], [0, 2.51, 0], [-0.59, 0, 2.85]]}, {"site": "Cu", "mean": 0.5, "tensor": [[0.49, 0, -0.02], [0, 0.68, 0], [0.2, 0, 0.34]]}, {"site": "Sc", "mean": 3.74, "tensor": [[2.8, 0, 1.38], [0, 4.52, 0], [1.05, 0, 3.91]]}, {"site": "Se1", "mean": -2.35, "tensor": [[-2.31, 0, -0.08], [0, -2.84, 0], [-0.1, 0, -1.91]]}, {"site": "Se2", "mean": -2.6, "tensor": [[-2.66, 0, -0.28], [0, -2.96, 0], [-0.33, 0, -2.18]]}, {"site": "Se3", "mean": -2.11, "tensor": [[-1.41, 0, -0.36], [0, -1.91, 0], [-0.22, 0, -3.01]]}], "infrared_active_frequencies_cm-1": [55, 64, 98, 106, 113, 134, 134, 138, 156, 160, 173, 176, 188, 209, 264], "permittivity_that_each_adds": [0.39, 0.04, 0.09, 0.83, 0.08, 0.14, 1.54, 0.1, 0.41, 0.38, 0.23, 2.79, 0.01, 1.32, 0.24], "other_optical_frequencies_cm-1": [61, 69, 77, 82, 104, 115, 115, 124, 138, 139, 156, 164, 169, 173, 175, 190, 225, 257], "highest_polar_longitudinal_frequency_cm-1": 283}, "ground_state": {"method": "r²SCAN", "program": "dft", "energy_above_hull_meV_per_atom": 6, "magnetic_order": "none"}, "notes_on_the_results": {"notes": ["The k-mesh may be coarse for the vibrations. It wasn't refined further, since a small error in their forces would change the static permittivity by under 4%.", "The least direct gap is only 0.66 eV in r²SCAN, whose gaps are usually too narrow, so the electronic permittivity and the figures that grow with it may be too large. In our tests r²SCAN's ε∞ was 7% above measurement in GaAs, but 29% in Cu₂O, whose band edge has d states.", "Of the 8.58 that the ions add to the mean permittivity, 2.79 comes from the vibration at 176 cm⁻¹ (kinetic energy 65% Sc and 31% Se), 1.54 from that at 134 cm⁻¹ (63% Sr and 33% Se) and 1.32 from that at 209 cm⁻¹ (66% Sc and 29% Se). The lowest vibration that adds 0.1 or more is at 55 cm⁻¹ (46% Se, 31% Cu and 20% Sr), and adds 0.39. The polar vibrations' mean frequency, weighted by what each adds and taken over inverse squares, is 132 cm⁻¹.", "The lowest optical vibration's kinetic energy is 46% Se, 31% Cu and 20% Sr, and the highest one's 81% Sc and 15% Se.", "The structure's symmetry forbids piezoelectricity.", "The remaining notes are on the crystal's structure and ground state.", "The crystal lies 6 meV per atom above another structure of this formula, one from OQMD in space group Cmcm."]}, "run_times": {"this_property": ["r²SCAN DFPT Γ-point phonons, permittivity and Born charges with their ground state (12 atoms, 144 k-points, further k-points of its own for the field's response): 2.5 min on 16 vCPUs (AMD EPYC)."]}}